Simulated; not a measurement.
{"formula": "PrCuCd", "space_group": "P-62m", "property": "surface energy and work function", "of": {"face": "(1 0 -1 0)", "terminations": ["Cd, with Cu at 0.60 Å beneath it as cut", "PrCuCd, with Cd at 1.60 Å beneath it as cut"]}, "method": {"name": "r²SCAN on a slab", "program": "our DFT code", "known_error": "In our r²SCAN tests, work functions were 0.2 eV too low on average and up to 0.7 (37 faces of 16 crystals), and five elements' mean surface energies within 21% of measurement; compounds' are untested."}, "notes": ["The surface stress is rough: in our test on one face of a metal, it went from 0.8 to 1.9 N/m with the mesh and the thickness.", "The slab's two sides differ, so its energy and stress are their means, and any pair of numbers is in the order of the terminations.", "The slab is bare and stoichiometric. A learned potential (PET-OMat) chose its cut and starting positions, from which r²SCAN relaxed it, with its middle held. A reconstruction may have been missed, and no other thickness was tried.", "The remaining notes are on the crystal's structure and ground state.", "Pr is calculated as trivalent, with its 4f electrons held in the core, so their moment and levels are left out. Its PAW file is pslibrary's, regenerated with an added f projector that was set by agreement with VASP."], "values": {"mean_surface_energy_J_per_m2": 1.1, "work_function_eV": [3.77, 3.21], "mean_tensile_surface_stress_averaged_over_directions_N_per_m": 0.6, "outer_atoms_move_out_from_slab_middle_A": [{"Cd": -0.07}, {"Pr": -0.1, "Cd": -0.06, "Cu": -0.19}]}, "structure": {"cell": {"a": 7.597, "c": 4.066}, "sites": [["Pr", "3f", 0.4144, 0, 0], ["Cu", "1a", 0, 0, 0], ["Cu", "2d", "1/3", "2/3", 0.5], ["Cd", "3g", 0.7576, 0, 0.5]], "relaxed_in": "r²SCAN", "starting_structure": "a calculated one from the Materials Project", "slab": {"atoms": 18, "thickness_A": 13.2, "surface_cell": {"a": 4.07, "b": 7.6, "gamma": 90.0}}}, "ground_state": {"method": "r²SCAN", "program": "our DFT code", "energy_above_hull_meV_per_atom": 17, "magnetic_order_without_4f_moments": "none"}, "notes_on_the_results": {"notes": ["The cut breaks 12.9 Pr–Cd (3.41 Å), 9.7 Cu–Cd (2.74 to 2.94 Å), 9.7 Pr–Cu (3.06 to 3.15 Å) and 6.5 Cd–Cd (3.19 Å) bonds per nm², for the two new faces together.", "Another cut of this face gives 1.11 J/m², as the mean of its two sides.", "Another cut of this face gives 1.26 J/m²."]}, "run_times": {"this_property": ["The learned potential PET-OMat, first guess at the structure, which DFT may not use (9 atoms): 6 s on 4 vCPUs (AMD EPYC).", "The learned potential PET-OMat, screening and relaxations of candidate slabs, 3 runs (at most 112 atoms): from 29 s (1 face) to 3.9 min (10 faces) on 16 vCPUs (AMD EPYC), summing to 5.0 min.", "Our DFT code, r²SCAN relaxation in a fixed cell, 6 runs (cell with vacuum): from 24 s (27 atoms, 25 k-points, 4 steps) to 9.8 min (72 atoms, 15 k-points, 5 steps) on 16 vCPUs, summing to 15 min.", "Our DFT code, r²SCAN single point, 8 runs: from 61 s (18 atoms, 112 k-points, cell with vacuum) to 9.8 min (72 atoms, 28 k-points, cell with vacuum) on 16 vCPUs (Intel Xeon), summing to 26 min.", "Our DFT code, r²SCAN single point, 3 runs (9 atoms): from 94 s (1,024 k-points) to 5.8 min (1,176 k-points) on 4 vCPUs (Intel Xeon), summing to 13 min.", "Together these used 13 vCPU-hours.", "These runs were for 6 cuts of its faces together."]}}